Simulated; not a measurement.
{"fragment": "COOH", "formula": "CHO2", "covered_by": "acac*, 4 in the cell, or 2.5 a nm²", "abbreviations": {"acac": "acetylacetonate, C5H7O2"}, "face": "Ru(0001)", "about": "Part of a network of reactions for the thermal atomic layer deposition of Ru on itself. The slab was cut from the crystal at rev-vdW-DF2's lattice (a = 2.711, c = 4.276 Å), and is 6.4 Å thick, with its lowest 50% of atoms held. In rev-vdW-DF2's tests of this slab with Cl, CO and an adatom, a finer k-mesh than the energies' moved an energy of adsorption by up to 0.01 eV (0.5%), a wider cell (where the site was the same) by 0.01 eV (0.6%), and more held layers by 0.07 eV (3.3%), where the percentages are of those energies' mean size.", "method": "Plane-wave PAW DFT in our DFT code. rev-vdW-DF2 made the structures and vibrations, from starts that learned potentials proposed, and r²SCAN+rVV10, optB88-vdW and RPBE are single points on those structures. optB88-vdW is close kin to rev-vdW-DF2, so their agreement shows little. RPBE has no dispersion, so it binds large fragments too weakly, to the slab and to each other. A star marks what is adsorbed. Energies are electronic, with no zero-point energy unless they say so. PET-MAD ran with D3 dispersion. The slab is Ru100, with its lowest 50 atoms held, in a cell of 1.59 nm² by 25 Å, with a dipole correction. Its k-mesh is 2×2 shifted for structures and 3×3 shifted for energies, which are extrapolated from a Gaussian smearing of 0.2 eV. Each energy had a search for lower electronic states. rev-vdW-DF2's also tested for a magnet, and the other methods have spin only where it found one. In a bond or a structure the slab's atoms are marked (s) and the layer's (l), and z is from the slab's highest atom under the layer alone. Atoms count as bonded within 1.22 times the sum of their covalent radii plus 0.1 Å, and hollows of different stacking aren't told apart. Wavenumbers are with the slab held still, so by the reduced mass the stretch of a bond to one of its atoms is too low, by up to about half where that atom is much the lighter. The layer is held still too, so the stretch of a heavy atom's bond to one of its light atoms can be several times too low. The layer's copies are spectators, and whatever the equation names is added to them. Every structure has that same count, which stay whole on the slab but are arranged anew, and its energy is taken against the layer alone, as its own search arranged it, which needn't be the lowest way. What is added can squeeze the spectators into the rest of a small cell, which can cost more than on a wide face at this coverage. Only a metal atom that is added, bare or in a complex, may bond to spectators, and not if one of its ligands is their like. Any other bond to one counts as another species, and so as another step. Whether such a layer would form, or last at a process's temperature, isn't tested here.", "the_layer_alone_in_rev-vdW-DF2": {"copies_by_their_bonds": {"C to 1 Ru (×2); O to 1 Ru (×2)": 2, "C to 1 Ru (×3); O to 1 Ru; O to 2 Ru": 1, "C to 1 Ru; H to 1 Ru (×2); O to 1 Ru (×2)": 1}}, "known_errors": ["Against 9 binding energies of H, O and small molecules on Ru, Rh and Ir, derived from measurements, the mean absolute error was 0.33 eV (29% of the mean size) in rev-vdW-DF2, 0.49 (43%) in r²SCAN+rVV10, 0.33 (29%) in optB88-vdW and 0.29 (25%) in RPBE. In rev-vdW-DF2, all of them were too strong. RPBE's error is mostly that of NH₃ and two alkanes, which it binds too weakly or not at all. In rev-vdW-DF2, 7 differences between them of over 0.2 eV (0.61 on average) were 25% off, and 100% had the right sign. So rev-vdW-DF2 missed our pass mark (0.2 eV and 25%, with differences under 50% off and 85% right in sign). Trends between faces are barely tested. No measured case had a halogen, a precursor or a large ligand, or was on Mo or a compound.", "That check is of clean faces. Among spectators only two values were checked, water's binding among O on Ru and CO's barrier to burning among O on Rh (with 0.44 of a layer, against the measured 0.5), and the mean absolute error was 0.18 eV (20% of the mean size) in rev-vdW-DF2, 0.33 (37%) in r²SCAN+rVV10, 0.18 (21%) in optB88-vdW and 0.27 (30%) in RPBE. These are too few for a pass.", "A lower arrangement may exist. A fragment that is no step's reactant has seldom had such a start.", "Of 161 random states and tops on covered faces, a search twice as long from another seed found one lower by over 0.1 eV for 29 (18%), by 1.12 eV at most, and only a higher one for 25. It found one for 1 of the 2 that had none.", "In 14 random cases with no spin in the narrower cells, VASP's r²SCAN+rVV10 gave the saddles' heights over their two ends within 0.008 eV of this program's on average (1.0% of their mean size), and 0.04 eV at worst."], "search": "The learned potential PET-MAD relaxed 73 starts, and then 48 changes to the lowest. Some were set aside, as a spectator broke up (5 starts); it bonded to a spectator (3 starts). Another learned potential relaxed the lowest again. DFT relaxed 4 of the proposed structures.", "reaction": "2 H2O(g) + CH4(g) → COOH* + 3.5 H2(g)", "its_energy_eV": {"covered": {"rev-vdW-DF2": 1.13, "r²SCAN+rVV10": 1.23, "optB88-vdW": 0.83, "RPBE": 1.62, "range": "0.79 eV, 66% of their mean size (0.40 eV without RPBE)", "signs": "agree"}, "clean": {"rev-vdW-DF2": 1.01, "r²SCAN+rVV10": 1.11, "optB88-vdW": 0.96, "RPBE": 1.88}}, "rise_from_the_clean_face_eV": {"rev-vdW-DF2": 0.12, "r²SCAN+rVV10": 0.13, "optB88-vdW": -0.12, "RPBE": -0.26, "range": "0.39 eV, 248% of their mean size (0.25 eV without RPBE)", "signs": "differ"}, "in_rev-vdW-DF2": {"bonded": "O to 1 Ru; C to 1 Ru", "bonded_on_the_clean_face": "O to 1 Ru; C to 1 Ru", "bonds_to_the_slab_Å": {"O1–Ru(s)": [2.2], "C2–Ru(s)": [2.03]}, "own_bonds_Å": {"O1–C2": 1.28, "C2–O3": 1.33, "O3–H4": 1.0}, "bader_charge_e": -0.44, "bader_charges_e": {"O1": -1.12, "C2": 1.19, "O3": -1.12, "H4": 0.62}, "work_function_eV": {"the_layer_alone": 3.63, "with_it": 3.45}, "wavenumbers_cm-1": "111 157 178 286 338 484 709 809 1151 1278 1432 3133", "to_the_nearest_spectators_Å": ["H4–O(l) 1.80", "O1–H(l) 2.31", "O1–H(l) 2.49"], "structure_Å": "O1 0.00 0.00 1.98; C2 0.53 -1.14 1.78; O3 0.72 -1.90 2.85; H4 1.07 -2.79 2.55; Ru(s) -0.27 0.64 -0.10; Ru(s) 1.04 -1.66 -0.12; O(l) 2.16 -4.09 1.97; H(l) 0.49 2.17 2.61; H(l) -2.40 0.64 1.82"}, "notes": ["Some of the clean face's values are from a cell of another width."], "run_times": ["a search for a fragment's layers with the learned potential PET-MAD (226 atoms): 8,138 s on 16 vCPUs (AMD EPYC).", "anneals by molecular dynamics, and relaxations with a learned potential, and not DFT (156 atoms): 108 s on one shared H100.", "relaxations with a learned potential, and not DFT, 2 runs (156 to 160 atoms): 3 to 4 s each on one shared H100.", "rev-vdW-DF2 relaxation of a slab in our DFT code, 8 runs (156 to 160 atoms): 301 to 1,275 s each on 16 vCPUs (AMD EPYC, Intel Xeon).", "a run of our DFT code that needed more memory (156 atoms): 382 s on 16 vCPUs (AMD EPYC).", "rev-vdW-DF2 single point on a slab in our DFT code, with a search for lower electronic states (156 atoms): 546 s on 32 vCPUs (AMD EPYC).", "a search for a fragment's poses with the learned potential PET-MAD (104 atoms): 451 s on 16 vCPUs (AMD EPYC).", "a search for a fragment's poses among spectators with the learned potential PET-MAD (160 atoms): 975 s on 16 vCPUs (Intel Xeon).", "rev-vdW-DF2 single point on a slab in our DFT code, with a search for lower electronic states, 3 runs (156 to 160 atoms): 96 to 1,287 s each on 16 vCPUs (AMD EPYC).", "r²SCAN+rVV10 single point on a slab in our DFT code, with a search for lower electronic states, 2 runs (156 to 160 atoms): 575 to 802 s each on 16 vCPUs (AMD EPYC, Intel Xeon).", "optB88-vdW single point on a slab in our DFT code, with a search for lower electronic states, 2 runs (156 to 160 atoms): 174 s each on 16 vCPUs (AMD EPYC).", "RPBE single point on a slab in our DFT code, with a search for lower electronic states, 2 runs (156 to 160 atoms): 143 to 149 s each on 16 vCPUs (AMD EPYC).", "rev-vdW-DF2 force constants of an adsorbate by finite differences in our DFT code (160 atoms): 950 s on 16 vCPUs (AMD EPYC)."]}